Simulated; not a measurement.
{"formula": "SrCaSn", "space_group": "Pnma", "property": "Mössbauer parameters", "of": {"nucleus": "119Sn"}, "method": {"name": "r²SCAN", "program": "dft", "known_error": "In our tests its isomer shifts missed 27 measured ones by 0.12 mm/s on average, and its splittings were typically a quarter off, and too large for tin(II)."}, "notes": ["The parameters are for atoms at rest. The splitting has the sign of eQVzz, for the excited nucleus's tabulated quadrupole moment Q of −132 mb (Stone, IAEA, INDC(NDS)-0833, 2021).", "The isomer shift is against CaSnO₃ or SnO₂, from the density at the nucleus by a straight line that is fitted to measured shifts. How well it ranks similar crystals hasn't been tested.", "Spin–orbit coupling is left out, which can move the gradients at and beside Sn. In our tests it moved some heavy elements' by next to nothing, and Bi's in Bi₂Se₃ by over half.", "Where the asymmetry is near 1, the signs and Vzz's axis say little."], "values": {"sites": {"Sn": {"isomer_shift_mm_per_s": 1.79, "quadrupole_splitting_mm_per_s": 0.2, "Vzz_1e21_V_per_m2": -2.16, "asymmetry": 0.97, "Vzz_axis": "along b"}}}, "structure": {"cell": {"a": 8.455, "b": 5.17, "c": 9.608}, "sites": [["Sr", "4c", 0.0211, 0.25, 0.182], ["Ca", "4c", 0.1488, 0.25, 0.5714], ["Sn", "4c", 0.2653, 0.25, 0.8916]], "relaxed_in": "r²SCAN", "starting_structure": "a measured one from the Crystallography Open Database"}, "ground_state": {"method": "r²SCAN", "program": "dft", "energy_above_hull_meV_per_atom": 0, "magnetic_order": "none"}, "notes_on_the_results": {"notes": ["By Löwdin's projections, Sn's valence shell holds 1.38 s and 3.62 p electrons, of which the p orbital along the axis of Vzz holds 1.22 electrons, and the two across it 1.20 each on average. These counts move charge from anions to cations, so they compare only between sites with like neighbours, and to about 0.03 electron. So small an imbalance says little about the gradient. In a few test crystals an s electron was worth about +3.6 mm/s of shift, and a p electron −0.4.", "The remaining notes are on the crystal's structure and ground state.", "At its size, the gap in r²SCAN is typically 20 to 40% too narrow, by our tests, and can be under half the real one."]}, "run_times": {"this_property": ["r²SCAN single point with electric field gradients (12 atoms, 90 k-points): 11 s on 4 vCPUs (AMD EPYC).", "r²SCAN single point (12 atoms, 90 k-points): 13 s on 4 vCPUs (AMD EPYC).", "Together these used 96 vCPU-seconds."]}}